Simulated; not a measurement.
{"film": "amorphous In–Zn oxide (In:Zn = 1:1)", "defect": "one added H", "series": "Added H atoms in amorphous In–Zn oxide (In:Zn = 1:1), from site to site", "method": "Plane-wave PAW DFT in our DFT code, at the one k-point (¼, ¼, ¼) and at the film's own fixed lattice. r²SCAN found the structures, with the middle of a smooth cutoff at 330 eV in the searches and then at 540 eV. HSE06, DD-PBE0 and HISS are single points at those structures, at 510 eV. DD-PBE0 has 1/ε∞ = 0.248 of exact exchange, by the film's calculated ε∞, and HISS is a double range-separated hybrid. An even number of electrons was relaxed without spin, and then tested for a lower magnetic state in r²SCAN, but in the hybrids only at saddles with a narrow gap. \"HSE06, relaxed\" is no single point, but has each structure converged again in HSE06. At each charge DFT relaxed starting structures about the site, and for a full shell that stayed there a learned potential proposed more. The lowest form at the site was taken, which needn't be the lowest in the cell. Where hops were searched, it then settled, step by step, into any lower minimum that it reaches with its electrons kept, either over less than 0.2 eV or, if that minimum is no hop away, by a way no higher than its lowest hop. Values are for the settled form unless they say otherwise. H was searched throughout one sphere, of radius 3.5 Å about an O, so its forms lie at different places. At +1 it's a hydroxyl. At −1 it was searched as H⁻ on metal, and separately as a hydroxyl beside two electrons that metals trap within 4.2 Å of the H, and a level takes the lower of those in each method unless it says otherwise. That second search mostly began by drawing two metals together as the O between them made way. It had no learned potential, hops or settling, so how fast its form arises is unknown, and charge 0 wasn't started from it. A formation energy has the Fermi level at the conduction edge, counts O from ½O₂ and H from ½H₂ at rest, and has Kumagai and Oba's correction for a charge's images. A level (q/q′) is the Fermi level at which those charges tie. Levels are counted from the same method's conduction edge in the perfect cell, with its atoms at rest, so a negative one is in the gap and a positive one in the band. That edge is at Γ, from a 2×2×2 mesh. Electrons that spread over more than a quarter of the atoms are the band's, and give no value. Atoms' shares and charges, lengths and harmonic wavenumbers are r²SCAN's. A free energy adds the ideal gas and three modes for each atom that comes or goes, and no other change in the film's vibrations or edges. To see whether the glass itself had relaxed, each full shell's form was undone, with any missing O put back in the best of up to 25 holes. A form one hop away wasn't, and may include such a gain. It's the end of one of the lowest few hops, and others may end lower. In, Ga and Zn count as bonded to O within 2.65, 2.35 and 2.5 Å, and to H within 2.45, 2.2 and 2.25. A bond to O is broken or made if it passes that by 0.15 Å on both sides. Coordinates are in Å from the O, the vacant site, the H or the middle of two H.", "film's_making": "The film is modelled by 7 cubic, periodic and stoichiometric cells of 162 atoms, with no surface and no hydrogen of their own. A learned potential cooled each from a melt, at 10 K/ps from 1,900 to 700 K, at no pressure. 5 more of this film's cells were dropped for beginning to crystallise. r²SCAN relaxed the cells to zero pressure, though a cube keeps a shear stress of about 1 GPa, and aged them: it put a vacancy (neutral, and +2) or a proton at each O, or a hydride beside each metal atom, relaxed, undid that and relaxed again, and kept any form that was over 0.04 eV lower with no O–O or metal–metal bond. A wider search can still find lower ones. A sputtered or ALD film isn't made so, and its structure may differ.", "known_errors": "At 34 sites r²SCAN's search was repeated with twice the effort and another seed. Of their 60 forms, 49 kept their energy within 0.05 eV. Seven came out lower, by up to 0.4 eV (about 30% of r²SCAN's gap), and four higher, by up to 0.75. Forms in five compositions were relaxed again in cells eight times as large, in r²SCAN at the lower cutoff and with no new search. Some bare vacancies then gave their electrons to the band, and fell by 0.4 to 1.5 eV (30% of r²SCAN's gap or more), so the small cell can hold forms that a film wouldn't. They were all three neutral ones whose filled level lay within 0.3 eV of the conduction edge, three of 13 from there to 0.7, and seven of nine at +1 within 0.6, but none of 13 deeper forms. With electrons kept at the defect, 39 levels moved by 0.05 eV (root mean square; 4% of that gap), and 81 formation energies by 0.06, but 20 others, in which more than five atoms move over 0.5 Å, by 0.18 (15%). At the same structures, 16 r²SCAN levels differed in VASP by 0.04 eV, and 40 formation energies by 0.07 (root mean squares; 3 and 5% of the gap). From each method's conduction edge, 29 levels lay on average 0.57 eV higher in r²SCAN than in the RPA with G₀W₀'s edge, and 0.40 higher in HSE06 (19 and 14% of G₀W₀'s gap). DD-PBE0's and HISS's differed from the RPA's by 2 and 5% of it (root mean squares), though their gaps are 17% wider. Those tests were made before the hydroxyl was searched at −1. With about twice the starts its energy stayed within 0.05 eV at 17 of 24 sites, fell at six, by up to 0.3 eV (about 25% of r²SCAN's gap), and rose at one, by 0.4. A site then also starts from the whole cell's other minima, which lowered about one in eight, by a median of 0.3 eV and up to 1.2. Others may be missed by as much. In cells eight times as large, 20 forms with two electrons trapped beside one H were relaxed again too. Five of the nine whose filled level lay over r²SCAN's conduction edge or within 0.3 eV of it gave them to the band, but none of 11 deeper ones. With their electrons kept, their levels moved by 0.05 eV (root mean square; 3% of r²SCAN's gap). With the hydroxyl, 13 r²SCAN levels differed in VASP by 0.02 eV (2% of the gap), and 11 lay on average 0.57 eV over the RPA's, HSE06's 0.36 over, DD-PBE0's 0.04 under and HISS's 0.06 over (19, 12, 1 and 2% of G₀W₀'s gap). The correction for images puts its whole charge at the H, which by a model of two point charges lowers its level by about 0.02 eV.", "lab_check": "We found no measured thermodynamic level or formation energy of this defect in an amorphous film, so those and their trends with composition are unchecked. r²SCAN and HSE06 make H a shallow donor in crystalline ZnO, In₂O₃ and β-Ga₂O₃, as H or muonium is observed to be, while DD-PBE0 and HISS put its (+1/−1) level 0.3 eV under β-Ga₂O₃'s conduction edge. In dense amorphous InGaZnO₄ each method makes the lowest H⁺ stabler than the lowest H⁻ up to the conduction edge, in all eight cells, and in HSE06 no neutral atom was stable at any of 58 sites, as measured carriers and muons imply. A hydroxyl beside two trapped electrons, which was searched after that check, is stabler than the cell's lowest H⁺ at the edge in one of them in DD-PBE0 and HISS, and in none in r²SCAN or HSE06. With no bar set, H⁻'s filled level there (at the 50 or so sites where it stood out from the valence band) was on average 27% shallower in HSE06 than a measured state that grows with H but may be OH's, and 3 to 6% deeper in HISS and DD-PBE0. Five of hydrogen's harmonic wavenumbers in crystalline ZnO and In₂O₃ were 5.3% from measured ones in r²SCAN (root mean square, with the stretches' anharmonicity taken out), which just misses our bar of 5%. HSE06's gap of amorphous InGaZnO₄ is 21% under measured ones, and DD-PBE0's and HISS's are 8 to 9% over.", "cell": {"atoms": "In36 Zn36 O90", "side_Å": 12.76, "film's_density_g/cm³": 6.32}, "site": "cell 4, site 139, an O that was chosen at random, apart from its cell's others", "cell's_gap_eV": {"r²SCAN": 0.91, "HSE06": 1.94, "DD-PBE0": 2.61, "HISS": 2.85, "HSE06, relaxed": 2.01}, "calculated_static_permittivity_in_the_correction": 14.6, "charges": [{"charge": "+1", "starting_structures": "56, of which 7 went to another place or bonding", "hydrogen_is": "a hydroxyl", "hydrogen": [{"nearest_O_Å": 1.01, "next_O_Å": 1.57, "between_those_O_Å": 2.58, "nearest_O's_metals": "Zn at 2.13 Å (4 O), In at 2.19 Å (6 O), In at 2.20 Å (6 O)", "Bader_charge_e": 0.62}], "from_the_chosen_site_Å": 3.41, "film's_change": {"furthest_move": "Zn by 0.89 Å", "move_over_0.5_Å": "1 Zn", "bonds_broken": "1 Zn–O"}, "atoms_within_3.5_Å_xyz": "H 0.00 0.00 0.00; O 0.40 0.93 0.05; O -0.51 -1.48 -0.11; Zn 0.14 -1.69 1.66; Zn 0.85 1.38 -1.98; In -1.39 2.20 0.00; O -2.29 0.72 -1.17; In 2.48 1.10 0.74; In 0.20 -1.90 -2.29; In -2.71 -1.23 -0.73; O -0.06 0.06 -3.08; O -1.49 2.06 2.18; O -0.53 -0.89 3.24; O 2.60 1.73 -1.39; O 2.27 0.05 2.57; O -0.61 2.65 -2.17", "H's_wavenumbers_cm⁻¹": [2802, 1179, 1036], "formation_energy_eV": {"r²SCAN": -1.05, "HSE06": -0.92, "DD-PBE0": -0.63, "HISS": -0.63, "HSE06, relaxed": -0.89}, "of_which_the_images'_correction_in_r²SCAN_eV": 0.1}, {"charge": "0", "searched_without": "any start from the hydroxyl beside trapped electrons, which with one electron may be a form too, and the lowest", "starting_structures": "2, of which 2 gave electrons to the conduction band", "no_form": "r²SCAN found none here, and the hybrids weren't tried."}, {"charge": "−1", "searched_as": "H⁻ on metal", "starting_structures": "45, of which 5 went to another place or bonding and 11 gave electrons to the conduction band", "hydrogen_is": "H on metal", "hydrogen": [{"nearest_O_Å": 2.45, "its_metals": "Zn at 1.69 Å (3 O), In at 1.84 Å (5 O)", "Bader_charge_e": -0.45}], "from_the_chosen_site_Å": 2.41, "film's_change": {"furthest_move": "O by 1.39 Å", "move_over_0.5_Å": "1 O and 1 Zn", "bonds_broken": "3 Zn–O", "bonds_made": "2 Zn–O"}, "atoms_within_3.5_Å_xyz": "H 0.00 0.00 0.00; Zn -1.44 0.79 0.38; In 1.09 -1.15 -0.92; O 0.79 1.53 1.75; Zn 1.28 -0.42 2.05; O 1.06 -2.04 1.09; O -2.33 -0.09 -1.05; O 2.29 0.90 -0.89; In 0.99 2.57 -0.13; O -1.10 2.49 -0.62; O -0.82 -2.18 -1.75; O 0.84 -0.36 -2.94; O -2.05 0.70 2.22; Zn -0.66 -2.96 1.40; In -1.42 -0.45 -3.09", "H's_wavenumbers_cm⁻¹": [1746, 817, 559], "highest_filled_Kohn–Sham_level_with_over_8%_on_H,_where_near_or_over_the_valence_edge_eV": {"r²SCAN": -0.7, "HSE06": -1.6, "DD-PBE0": -2.26, "HISS": -2.4, "HSE06, relaxed": -1.65}, "formation_energy_eV": {"r²SCAN": 1.51, "HSE06": 1.4, "DD-PBE0": 1.1, "HISS": 0.98, "HSE06, relaxed": 1.37}, "of_which_the_images'_correction_in_r²SCAN_eV": 0.11, "to_add_for_a_free_energy_eV": {"for its H, against 0.05 bar of H₂": {"100 °C": 0.31}}}, {"charge": "−1", "searched_as": "a hydroxyl beside two trapped electrons", "starting_structures": "96, of which 69 gave electrons to the conduction band, 8 went to another place or bonding and 5 trapped their charge elsewhere in the film", "hydrogen_is": "a hydroxyl", "hydrogen": [{"nearest_O_Å": 1.007, "next_O_Å": 1.6, "between_those_O_Å": 2.6, "nearest_O's_metals": "In at 2.20 Å (4 O), In at 2.24 Å (6 O), In at 2.27 Å (5 O)", "Bader_charge_e": 0.6}], "trapped_electrons": {"of_the_highest_filled_level": "In with 4 O has 23% (and gains 0.73 e), Zn with 3 O has 16% (and gains 0.35 e)", "closest_of_those_metals": "In–Zn at 2.65 Å, against 3.64 in the perfect film"}, "from_the_chosen_site_Å": 3.1, "film's_change": {"furthest_move": "O by 2.29 Å", "move_over_0.5_Å": "4 O, 2 Zn and 1 In", "bonds_broken": "5 In–O and 4 Zn–O", "bonds_made": "4 In–O and 3 Zn–O"}, "atoms_within_3.5_Å_xyz": "H 0.00 0.00 0.00; O 0.16 0.94 -0.34; O -0.01 -1.46 0.68; Zn -1.79 -0.63 1.21; In 2.16 0.99 0.67; O 2.12 -0.58 -1.17; In 0.60 -2.25 -1.19; O -1.98 1.34 1.46; In 1.23 1.00 -2.34; In -1.52 2.34 -0.52; O -1.59 -2.03 -1.55; Zn 1.53 -1.98 1.75; O 1.84 -0.16 2.55; Zn -0.58 2.37 2.35", "H's_wavenumbers_cm⁻¹": [2847, 1182, 1013], "trapped_electrons'_Kohn–Sham_level_eV": {"r²SCAN": -0.3, "HSE06": -0.91, "DD-PBE0": -1.56, "HISS": -1.46, "HSE06, relaxed": -0.94}, "formation_energy_eV": {"r²SCAN": 1.29, "HSE06": 1.01, "DD-PBE0": 0.71, "HISS": 0.67, "HSE06, relaxed": 0.97}, "of_which_the_images'_correction_in_r²SCAN_eV": 0.11, "relaxed_at_+1,_in_r²SCAN_at_the_lower_cutoff": {"over_the_form_given_at_+1_eV": 2.46, "film's_furthest_atom_from_its_first_place_Å": 2.4}}], "level_(+1/−1)_from_the_conduction_edge_eV": {"r²SCAN": 1.17, "HSE06": 0.97, "DD-PBE0": 0.67, "HISS": 0.65, "HSE06, relaxed": 0.93}, "that_level_with_each_form_at_−1_eV": {"searched as H⁻ on metal": {"r²SCAN": 1.28, "HSE06": 1.16, "DD-PBE0": 0.86, "HISS": 0.8, "HSE06, relaxed": 1.13}, "searched as a hydroxyl beside two trapped electrons": {"r²SCAN": 1.17, "HSE06": 0.97, "DD-PBE0": 0.67, "HISS": 0.65, "HSE06, relaxed": 0.93}}, "stable_charge_at_the_conduction_edge,_before_any_hop": {"r²SCAN": "+1", "HSE06": "+1", "DD-PBE0": "+1", "HISS": "+1", "HSE06, relaxed": "+1"}, "those_methods_agree_on_it": true, "notes": ["In the second form at −1, the film doesn't go back once the defect is undone, but in r²SCAN stays 2.27 eV over where it began."], "note_on_the_runs": "A run of rough relaxations has up to four, with the time of all and the steps of the longest.", "run_times": ["rough r²SCAN relaxations of a search, in our DFT code, 31 runs (162 to 163 atoms): 68 to 495 s each on 8 vCPUs (AMD EPYC).", "relaxations with a learned potential, and not DFT, 2 runs (163 atoms): 5 to 6 s each on one shared H100.", "r²SCAN relaxation and single point, in our DFT code, 4 runs (162 to 163 atoms): 207 to 292 s each on 8 vCPUs (AMD EPYC, Intel Xeon).", "single points in HSE06, DD-PBE0, HISS, with the search for lower states, in our DFT code, 3 runs (162 to 163 atoms): 35 to 48 s each on one H200.", "HSE06 relaxation and single point, in our DFT code, 3 runs (162 to 163 atoms): 20 to 29 s each on one H200.", "r²SCAN force constants by finite differences, in our DFT code, 3 runs (163 atoms): 252 to 982 s each on 8 vCPUs (AMD EPYC, Intel Xeon).", "the molecule H₂ in each method, in our DFT code (2 atoms): 56 s on one H200.", "rough r²SCAN relaxations of a search, in our DFT code, 26 runs (162 to 163 atoms): 145 to 3,012 s each on 4 vCPUs (AMD EPYC, Intel Xeon).", "single points in HSE06, DD-PBE0, HISS, with the search for lower states, in our DFT code (163 atoms): 43 s on one H100.", "HSE06 relaxation and single point, in our DFT code (163 atoms): 33 s on one H100.", "rough r²SCAN relaxations of a search, in our DFT code (162 atoms): 11 s on one H200.", "r²SCAN relaxation and single point, in our DFT code (162 atoms): 17 s on one H200.", "single points in r²SCAN, HSE06, DD-PBE0, HISS, with the search for lower states, in our DFT code (162 atoms): 127 s on one H200.", "single points in HSE06, with the search for lower states, in our DFT code (162 atoms): 40 s on one H200."]}